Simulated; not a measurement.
{"formula": "NiCo2SiO4", "space_group": "Cm", "property": "lattice thermal conductivity", "of": {"temperature_K": 600}, "method": {"name": "the phonons' Boltzmann equation with three-phonon, four-phonon and isotope scattering but none by spins, and wave-like tunnelling between branches, on forces from r²SCAN+U", "program": "The DFT code, phono3py 4.13 and FourPhonon 1.3, with our own scripts for the force constants", "known_error": "In our test of r²SCAN near 300 K on 7 crystals with such strongly damped phonons, it was typically a factor of 1.4 from the measured value, and mostly too low. None of those was a metal or a magnet, or held hydrogen."}, "notes": ["The crystal is taken as perfectly ordered, and any mixing of its elements on one kind of site, as in a solid solution, would usually lower the conductivity, and greatly if their masses differ widely.", "The conductivity is a mean over directions, for the perfect lattice as it is at 0 K, whether or not that survives to this temperature.", "The force constants were fitted to the forces in 86 randomly displaced supercells, without the long-range forces of Born charges, for which the crystal's gap in r²SCAN+U is too narrow.", "The forces are those of the ferromagnetic state that was calculated, at 0 K. Heat that the spins carry is left out, and so is their scattering of phonons. That scattering would lower the lattice's part, above all where the spins are disordered. In our test at 300 K, MnF₂, MnO and MnTe, and NiO and Fe₂O₃ with a U, came out at 0.7 to 1.4 times their measured conductivities, but Cr₂O₃ at 3.4 times.", "The strongest bonds set the cubic forces' share, which says little of a loosely held atom.", "The carriers' medians are weighted by the heat that each mode carries, and that of the free path needn't be the product of the other two. These medians follow whichever modes still carry the heat, so more scattering can raise them.", "Branches are counted from the lowest at each wavevector.", "The phonons' mesh has 1,134 wavevectors, and a listed mode's share of the heat is that of all its equivalent wavevectors together. The modes nearest Γ also stand for the longer waves that the mesh misses, so their shares, and those of the lowest frequencies, depend on the mesh.", "Tunnelling between branches is in the conductivity, and is left out of the shares of the heat and of the medians.", "An element's sites are numbered in the order in which the structure lists them.", "The heat capacity and the diffusivity too are the vibrations' alone.", "Wavevectors q are in the reciprocal axes of the conventional cell.", "The remaining notes are on the crystal's structure and ground state.", "In our tests on oxides, the gap in r²SCAN with a U missed measured ones by 0.5 eV on average, and was about as often too wide as too narrow.", "r²SCAN+U can choose the wrong magnetic order, or give one to a crystal that really has none.", "With a U, an order of the d orbitals can distort a crystal far more than it really does."], "caution": "Some of these results are doubtful; see the notes after them.", "values": {"conductivity_W_per_m_K": 3.8, "conductivity_by_axis_W_per_m_K": {"a": 3.1, "b": 4.8, "c": 3.3}, "principal_conductivities_W_per_m_K": [3.0, 3.7, 4.8], "isotopically_pure_conductivity_W_per_m_K": 3.9, "conductivity_in_100_nm_grains_W_per_m_K": 3.1, "conductivity_by_axis_within_one_100_nm_grain_W_per_m_K": {"a": 2.5, "b": 4.0, "c": 2.6}, "frequency_below_which_heat_is_carried_in_100_nm_grains_cm-1": {"50%": 71, "90%": 165}, "percent_of_heat_by_the_lowest_three_branches_in_100_nm_grains": 81, "lattice_thermal_diffusivity_mm2_per_s": 1.2, "isochoric_heat_capacity_MJ_per_m3_K": 3.34, "heat_carriers": {"median_free_path_nm": 14, "median_speed_km_per_s": 2.9, "median_lifetime_ps": 4.2, "percent_of_heat_capacity_that_carries_half_the_heat": 1.1}, "frequency_below_which_heat_is_carried_cm-1": {"50%": 65, "90%": 153}, "percent_of_heat_by_frequency_cm-1": {"0 to 25": 7, "25 to 50": 26, "50 to 75": 26, "75 to 100": 20, "100 to 125": 7, "125 to 150": 4, "150 to 175": 4, "175 to 200": 1, "200 to 225": 1, "over 225": 5}, "percent_of_heat_by_branch": {"1": 33, "2": 26, "3": 26, "4": 2, "5": 2, "6": 2, "7 to 24": 10}, "modes_that_carry_the_most_heat": [{"branch": 3, "at": "q = (0, 1/9, 0)", "equivalent_wavevectors": 2, "frequency_cm-1": 45, "speed_km_per_s": 7.5, "lifetime_ps": 16, "percent_of_heat": 2.8}, {"branch": 3, "at": "q = (1/7, 1/9, 0)", "equivalent_wavevectors": 4, "frequency_cm-1": 58, "speed_km_per_s": 5.7, "lifetime_ps": 9.7, "percent_of_heat": 2.3}, {"branch": 3, "at": "q = (0, 0, 1/9)", "equivalent_wavevectors": 2, "frequency_cm-1": 50, "speed_km_per_s": 5.6, "lifetime_ps": 14, "percent_of_heat": 2.1}, {"branch": 3, "at": "q = (0, 1/9, 1/9)", "equivalent_wavevectors": 4, "frequency_cm-1": 65, "speed_km_per_s": 6.2, "lifetime_ps": 7.3, "percent_of_heat": 2.1}, {"branch": 3, "at": "q = (1/7, 1/9, −1/9)", "equivalent_wavevectors": 4, "frequency_cm-1": 62, "speed_km_per_s": 6.3, "lifetime_ps": 7.2, "percent_of_heat": 2.1}, {"branch": 3, "at": "q = (1/7, 0, −1/9)", "equivalent_wavevectors": 2, "frequency_cm-1": 46, "speed_km_per_s": 5.6, "lifetime_ps": 14, "percent_of_heat": 2.1}, {"branch": 2, "at": "q = (1/7, 0, 0)", "equivalent_wavevectors": 2, "frequency_cm-1": 19, "speed_km_per_s": 3.0, "lifetime_ps": 34, "percent_of_heat": 1.4}, {"branch": 2, "at": "q = (1/7, 1/9, −1/9)", "equivalent_wavevectors": 4, "frequency_cm-1": 34, "speed_km_per_s": 3.4, "lifetime_ps": 17, "percent_of_heat": 1.4}], "heat_capacity_weighted_anharmonic_linewidth_percent_of_frequency": 4.6, "cubic_forces_at_classical_thermal_displacements_percent_of_harmonic": 25, "four_phonon_percent_of_heat_carrying_phonons_scattering": 14, "tunnelling_percent_of_conductivity": 9}, "structure": {"cell": {"a": 6.549, "b": 6.372, "c": 5.204, "beta": 123.7}, "sites": [["Ni", "2a", 0, 0, 0], ["Co", "4b", 0.0847, 0.2164, 0.6304], ["Si", "2a", 0.5774, 0, 0.1342], ["O", "2a", 0.5216, 0, 0.4004], ["O", "2a", 0.8774, 0, 0.2982], ["O", "4b", 0.4594, 0.2029, 0.9044]], "relaxed_in": "r²SCAN+U (U = 2.4 eV on Ni and 2.3 eV on Co)", "starting_structure": "a calculated one from the Alexandria database"}, "ground_state": {"method": "r²SCAN+U", "program": "dft", "energy_above_hull_meV_per_atom": 286, "magnetic_order": "ferromagnetic", "kind_of_order_is_decided_in_this_method": false}, "notes_on_the_results": {"notes": ["The direction of the lowest principal value lies 15° from a.", "The conductivity would be 16% higher without four-phonon scattering, and 1% lower in the relaxation-time approximation.", "Our own correction for the longest sound waves, which phono3py's mesh samples poorly, gives 11% of the conductivity.", "The grains' walls are taken to scatter every phonon. The conductivity in grains includes 0.34 W/(m K) of tunnelling, which was calculated again with the walls' scattering added to the modes' widths. The values by axis within one grain include tunnelling.", "Tunnelling isn't calculated again for the mean values without four-phonon scattering and with one isotope of each element, but is held at 0.34 W/(m K).", "By the fitted force constants, the lowest optical mode at Γ is 126 cm⁻¹, with 40% of its kinetic energy on Co, 37% on Ni and 23% on O (20% on O3); and the lowest mode of the waves that double the cell, at q = (1/2, 1/2, 1/2), is 55 cm⁻¹, with 55% of its kinetic energy on Co, 28% on O (12% on O3) and 14% on Si. A mode can be low because its atoms are heavy, so these shares needn't show which atom is held most loosely.", "At 600 K its phonons are strongly damped. Heat then also shifts their frequencies, which is left out, and can change the value by a third or more.", "A separate calculation of its harmonic spectrum, by frozen waves, found no imaginary mode at its own wavevectors.", "The remaining notes are on the crystal's structure and ground state.", "The crystal's relaxation began in space group Fmm2 with 8 atoms in the primitive cell, and didn't keep that symmetry.", "The lowest calculated mixture of competing phases rests on the fitted energy of Ni, with which that metal's compounds are usually off by 0.1 eV for each of its atoms, and seldom by over 0.3. Alloys and other metal-rich compounds of Ni are left out in r²SCAN+U, and one of them might lower the mixture.", "The magnetic order is undecided, since an order that lay near or below parallel spins in rougher runs has no final run on this structure.", "The gap depends on the magnetic order: on the k-points of the final runs in r²SCAN+U, an order with opposed spins at +3.7 meV per Ni or Co atom has a gap about 0.7 eV wider than the given order's."]}, "run_times": {"this_property": ["Drawing of randomly displaced supercells: 2 s on 4 vCPUs (Intel Xeon).", "r²SCAN+U single point, 90 runs (spin-polarised): from 43 s (48 atoms, 3×3×3 k-mesh) to 7.9 min (80 atoms, 4×4×4 k-mesh) on 16 vCPUs (AMD EPYC), summing to 3.8 h.", "phono3py and FourPhonon, phonon Boltzmann transport with three-phonon scattering and randomly sampled four-phonon processes, after a fit of force constants to given forces (8 atoms, 1,134 three-phonon q-points): 5.0 min on 16 vCPUs (AMD EPYC).", "Together these used 61 vCPU-hours."]}}